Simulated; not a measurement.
{"material": "ZrO2 with uncompensated vacancies on 3.12% of the O sites, as a (111) film at +2% biaxial strain", "series": ["ZrO2 with n uncompensated anion vacancies, in a cell of 32 formula units, as a (111) film at +2% strain: the number n changes", "Fluorite oxides with 2 uncompensated anion vacancies, in a cell of 32 formula units, as a (111) film at +2% strain: the host changes", "ZrO2 with 2 uncompensated anion vacancies, in a cell of 32 formula units, as a (111) film: the strain changes"], "method": "Plane-wave PAW DFT in our DFT code, with static nuclei, in a neutral periodic cell of 32 formula units, Zr32O62. Structures were searched with the learned potential PET-MAD, which also proposed the steps, and relaxed on r²SCAN+rVV10's forces at the k-point (¼, ¼, ¼). Values in r²SCAN, PBEsol and LDA are each relaxed again in that functional, on its own lattice, and HSE06's are single points on the r²SCAN+rVV10 structures. Energies, gaps and charges are taken on four k-points that include Γ, after a search for lower electronic states, which also tries spin in the main method, and in the others if the gap is narrow. A gap is between the last filled and the first empty level there, a defect's included. The smooth cutoff is centred at 570 eV, or 510 eV in HSE06. The film is a bulk cell with no surfaces, whose plane is held at this strain from the same composition's stress-free polar phase (positive is tensile). It can stretch and shear out of that plane. The polar phase's long axis is a, its polar and spacer layers alternate along b, and its polar axis is c. Space groups are those of the pure oxides. The starting state was tested for a plateau by relaxing its atoms further, towards 0.001 eV/Å, and then its cell if they moved, and any fall of over 0.5 meV per formula unit was kept. The reversed states and any minimum on a route weren't tested so. Coordinations are Hoppe's effective ones, with their weighted bond lengths. The dopants' and vacancies' sites aren't searched again in the reversed state, so it can differ in energy. Uniform reversal is a climbing elastic band on which the rows of anions along c are held in step, as is the ions' net shift along a and b. The atoms are otherwise free. A barrier is its top over the starting state. That top wasn't tested for a second unstable direction, so a lower way may lie beside it. The polarisation is half the charge that a reversal moves along c, by Berry phases. Those phases, and the images' and the reversed state's energies, are at (¼, ¼, ¼). The steepest slope is the field along c at which the band's own path would run downhill throughout. Nothing is relaxed in a field, so it only estimates the intrinsic coercive field. Real films switch by nuclei and moving walls, at lower fields. The free path holds no atoms, and its barrier depends on the cell's size. It was searched with PET-MAD, on which its way between the saddles rests. The other methods have only the saddle that is highest in the main one. PET-MAD would relax an uncompensated vacancy as a charged one, so it searched with those filled, and DFT refined the summits with them empty. So a path that begins at such a vacancy wasn't looked for.", "known_errors": ["The checks against measurements give mean differences, for r²SCAN+rVV10 unless another method is named. Our marks were set beforehand. A value's is in brackets, and changes between compositions or stresses have to be within 50% of their size, with 80% going the right way.", "The polarisation by the tetragonal route, against spontaneous ones inferred from Y-doped HfO2 films: 12% off on 3 values (mark 20%). This met our marks.", "That polarisation, against √3 times the remanent one of (111) HfO2 films with Ce, Y or Zr: 2.1 times as large on 5 values (mark 20%); the changes are 46% off; 2 of 2 go the right way. This missed our marks. A remanent value counts only the part of a film that is polar and switches.", "The steepest slope of a uniform reversal's energy against its polarisation, on the route where it's least, against the coercive fields along c of (111) HfO2 films with Ce, Y or Zr: 7.7 times as large on 5 values (mark 50%). This missed our marks. Films switch by nuclei and moving walls.", "Barriers have no measured values. Other dopants weren't checked, nor the effects of vacancies or strain.", "VASP's r²SCAN+rVV10 differs by 4% on 22 barriers (of 74 meV per formula unit on average).", "In undoped crystals, on 24 barriers (of 106 meV per formula unit on average), the differences from the RPA are 5% for r²SCAN+rVV10, 7% for r²SCAN, 5% for PBEsol, 9% for LDA and 12% for HSE06.", "The free path is searched twice, the second time harder, and the lower sound one is kept. ", "Our DFT code warns that the Berry phases' mesh is coarse, but 2×2×4 k-points changed 15 polarisations by 0.3% at most.", "Another quasi-random arrangement of the dopants changed 48 uniform barriers by 11% on average, and 37 meV per formula unit at most."], "doubts": ["Some of these results are doubtful; see the notes after them."], "starting_state": {"r²SCAN+rVV10": {"a_b_c_A": [5.314, 5.103, 5.099], "angles_deg": [91.4, 91.4, 91.3], "volume_per_cation_site_A3": 34.54, "by_element": {"Zr": {"coordination": 6.4, "bond_A": 2.152, "bader_charge_e": 2.62}, "O": {"coordination": 3.4, "bond_A": 2.152, "bader_charge_e": -1.35}}, "mean_anion_shifts_from_fluorite_A": {"tetragonal_along_a": 0.376, "polar_along_c": 0.282, "antipolar_along_c": 0.278}, "mean_stress_in_the_plane_GPa": 6.1}, "gap_eV": {"r²SCAN+rVV10": 1.52, "HSE06": 2.13}}, "uniform_reversal": {"by the tetragonal structure": {"motion": "The threefold oxygens go back through their fluorite sites, and the same layers end polar.", "barrier_meV_per_formula_unit": {"r²SCAN+rVV10": 32.7, "r²SCAN": 30.8, "PBEsol": 36.3, "LDA": 33.0, "HSE06": 29.6}, "polarisation_uC_per_cm2": {"r²SCAN+rVV10": 49.7, "r²SCAN": 47.4, "PBEsol": 51.0, "LDA": 53.6}, "steepest_slope_as_a_field_there_and_back_MV_per_cm": {"r²SCAN+rVV10": [8.8, 8.2], "r²SCAN": [8.6, 7.7], "PBEsol": [9.8, 8.8], "LDA": [9.5, 9.0]}, "reversed_state's_energy_meV_per_formula_unit": {"r²SCAN+rVV10": 2.4, "r²SCAN": 2.4, "PBEsol": 2.5, "LDA": 2.6}, "r²SCAN+rVV10": {"tetragonal_minimum": "yes", "polarisation_normal_to_the_film_uC_per_cm2": 28.4, "anions'_mean_travel_against_the_cations_A": 0.563, "effective_charge_of_an_anion_over_that_travel_e": -1.96, "images": {"charge_switched_uC_per_cm2": [0.0, 6.1, 11.1, 17.7, 26.9, 33.5, 41.7, 48.8, 51.8, 60.9, 73.5, 78.6, 84.5, 91.4, 99.4], "energy_meV_per_formula_unit": [0.0, 4.8, 13.4, 25.2, 32.7, 32.5, 25.7, 19.1, 16.6, 23.9, 31.4, 29.4, 22.0, 10.0, 2.4], "largest_force_left_eV_per_A": 0.08}}, "top": {"r²SCAN+rVV10": {"a_b_c_A": [5.273, 5.12, 5.107], "angles_deg": [91.2, 91.8, 91.6], "volume_per_cation_site_A3": 34.43, "by_element": {"Zr": {"coordination": 6.0, "bond_A": 2.136, "bader_charge_e": 2.62}, "O": {"coordination": 3.1, "bond_A": 2.137, "bader_charge_e": -1.35}}, "mean_anion_shifts_from_fluorite_A": {"tetragonal_along_a": 0.327, "polar_along_c": 0.125, "antipolar_along_c": 0.113}, "mean_stress_in_the_plane_GPa": 3.7}, "gap_eV": {"r²SCAN+rVV10": 1.32, "HSE06": 1.95}}}, "with the layers changing roles": {"motion": "The spacer layers turn polar as the polar ones turn into spacers. Halfway is the Pbcn structure, or the tetragonal one where the antipolar shift vanishes.", "barrier_meV_per_formula_unit": {"r²SCAN+rVV10": 31.1, "r²SCAN": 29.3, "PBEsol": 32.4, "LDA": 31.6, "HSE06": 28.3}, "polarisation_uC_per_cm2": {"r²SCAN+rVV10": 48.8, "r²SCAN": 46.0, "PBEsol": 50.0, "LDA": 52.8}, "steepest_slope_as_a_field_there_and_back_MV_per_cm": {"r²SCAN+rVV10": [8.4, 4.4], "r²SCAN": [7.9, 4.1], "PBEsol": [8.7, 4.9], "LDA": [9.1, 5.5]}, "reversed_state's_energy_meV_per_formula_unit": {"r²SCAN+rVV10": 14.2, "r²SCAN": 14.4, "PBEsol": 13.7, "LDA": 12.2}, "antipolar_shift_near_halfway_A": {"r²SCAN+rVV10": 0.03, "r²SCAN": 0.01, "PBEsol": 0.05, "LDA": 0.04}, "r²SCAN+rVV10": {"polarisation_normal_to_the_film_uC_per_cm2": 27.8, "anions'_mean_travel_against_the_cations_A": 0.537, "effective_charge_of_an_anion_over_that_travel_e": -2.02, "images": {"charge_switched_uC_per_cm2": [0.0, 1.0, 3.1, 6.9, 11.7, 17.8, 22.7, 27.4, 41.3, 61.2, 74.2, 87.7, 97.5], "energy_meV_per_formula_unit": [0.0, 0.1, 1.2, 5.7, 14.0, 24.3, 29.6, 31.1, 21.7, 23.9, 29.2, 20.9, 14.2], "largest_force_left_eV_per_A": 0.08}}, "top": {"r²SCAN+rVV10": {"a_b_c_A": [5.271, 5.119, 5.104], "angles_deg": [91.2, 91.8, 91.7], "volume_per_cation_site_A3": 34.39, "by_element": {"Zr": {"coordination": 6.0, "bond_A": 2.137, "bader_charge_e": 2.62}, "O": {"coordination": 3.1, "bond_A": 2.138, "bader_charge_e": -1.35}}, "mean_anion_shifts_from_fluorite_A": {"tetragonal_along_a": 0.324, "polar_along_c": 0.121, "antipolar_along_c": 0.108}, "mean_stress_in_the_plane_GPa": 3.5}, "gap_eV": {"r²SCAN+rVV10": 1.33, "HSE06": 1.95}}}, "across the cation planes": {"motion": "The threefold oxygens go on through a plane of cations, by the Pbcm structure. That moves charge the opposite way to the other two routes.", "barrier_meV_per_formula_unit": {"r²SCAN+rVV10": 138.7, "r²SCAN": 152.4, "PBEsol": 139.5, "LDA": 136.6, "HSE06": 173.5}, "polarisation_uC_per_cm2": {"r²SCAN+rVV10": 68.6, "r²SCAN": 70.5, "PBEsol": 68.0, "LDA": 67.3}, "steepest_slope_as_a_field_there_and_back_MV_per_cm": {"r²SCAN+rVV10": [14.1, 13.8], "r²SCAN": [15.0, 14.6], "PBEsol": [14.6, 14.5], "LDA": [14.8, 14.4]}, "reversed_state's_energy_meV_per_formula_unit": {"r²SCAN+rVV10": 4.4, "r²SCAN": 4.4, "PBEsol": 4.7, "LDA": 4.9}, "r²SCAN+rVV10": {"polarisation_normal_to_the_film_uC_per_cm2": 39.2, "anions'_mean_travel_against_the_cations_A": 0.753, "effective_charge_of_an_anion_over_that_travel_e": -2.03, "images": {"charge_switched_uC_per_cm2": [0.0, 7.6, 18.3, 33.0, 50.2, 68.9, 87.2, 104.0, 118.4, 129.5, 137.2], "energy_meV_per_formula_unit": [0.0, 7.0, 32.1, 76.1, 119.8, 138.3, 120.8, 79.7, 37.3, 11.4, 4.4], "largest_force_left_eV_per_A": 0.08}}, "top": {"r²SCAN+rVV10": {"a_b_c_A": [5.36, 5.056, 5.003], "angles_deg": [93.1, 91.9, 91.3], "volume_per_cation_site_A3": 33.82, "by_element": {"Zr": {"coordination": 5.9, "bond_A": 2.139, "bader_charge_e": 2.6}, "O": {"coordination": 3.0, "bond_A": 2.127, "bader_charge_e": -1.34}}, "mean_anion_shifts_from_fluorite_A": {"tetragonal_along_a": 0.377, "polar_along_c": 0.648, "antipolar_along_c": 0.649}, "mean_stress_in_the_plane_GPa": 8.2}, "gap_eV": {"r²SCAN+rVV10": 1.9, "HSE06": 2.5}}}}, "easiest_uniform_route": {"r²SCAN+rVV10": "with the layers changing roles or by the tetragonal structure (within 2 meV)", "r²SCAN": "with the layers changing roles or by the tetragonal structure (within 2 meV)", "PBEsol": "with the layers changing roles", "HSE06": "with the layers changing roles or by the tetragonal structure (within 2 meV)"}, "lowest_free_path_found": {"search": "PET-MAD relaxed 14 paths, towards 3 reversed states. The one that was kept, by its r²SCAN+rVV10 top, began as the route across the cation planes, taken by single rows of oxygen. It has 7 high summits in PET-MAD, of which r²SCAN+rVV10 refined 1.", "barrier_meV_per_formula_unit": null}, "changes": {"from": "ZrO2 with uncompensated vacancies on 3.12% of the O sites, as a (111) film at 0% biaxial strain", "the barrier to uniform reversal by the tetragonal structure, in meV per formula unit": {"r²SCAN+rVV10": -12.1, "r²SCAN": -11.9, "PBEsol": -9.2, "LDA": -10.7, "HSE06": -12.2, "methods_agree_on_the_sign": "yes"}, "the barrier to uniform reversal with the layers changing roles, in meV per formula unit": {"r²SCAN+rVV10": -13.1, "r²SCAN": -13.1, "PBEsol": -12.6, "HSE06": -13.3, "methods_agree_on_the_sign": "yes among these, but there is no value in LDA", "note": "The other case's record lists a doubt on this."}, "the barrier to uniform reversal across the cation planes, in meV per formula unit": {"r²SCAN+rVV10": 21.4, "r²SCAN": 20.9, "PBEsol": 19.3, "LDA": 22.2, "HSE06": 20.9, "methods_agree_on_the_sign": "yes"}, "the polarisation that reverses by the tetragonal structure, in μC/cm²": {"r²SCAN+rVV10": -6.1, "r²SCAN": -6.3, "PBEsol": -5.9, "LDA": -5.3, "methods_agree_on_the_sign": "yes"}, "the polarisation that reverses across the cation planes, in μC/cm²": {"r²SCAN+rVV10": 4.2, "r²SCAN": 4.6, "PBEsol": 3.9, "LDA": 3.7, "methods_agree_on_the_sign": "yes"}}, "r²SCAN+rVV10_structure_at_the_top_with_the_layers_changing_roles": {"cell_A": [[10.54, -0.093, -0.124], [-0.208, 10.235, -0.124], [-0.208, -0.093, 10.206]], "fractional_positions": {"Zr": "0.0056 0.0061 0.0156; 0.0104 0.0072 0.5084; 0.9936 0.2577 0.2701; 0.9944 0.2479 0.7634; 0.0061 0.5059 0.0116; 0.0085 0.5090 0.5118; 0.9952 0.7534 0.2662; 0.9949 0.7496 0.7650; 0.2459 0.0022 0.2550; 0.2384 0.9975 0.7594; 0.2543 0.2400 0.0088; 0.2592 0.2398 0.5016; 0.2413 0.4980 0.2563; 0.2400 0.4971 0.7588; 0.2582 0.7407 0.0054; 0.2575 0.7446 0.5056; 0.5087 0.0077 0.0100; 0.5055 0.0016 0.5149; 0.4947 0.2505 0.2650; 0.4919 0.2504 0.7623; 0.5092 0.5060 0.0088; 0.5043 0.5052 0.5134; 0.4929 0.7485 0.2619; 0.4945 0.7495 0.7661; 0.7388 0.9970 0.2619; 0.7432 0.9979 0.7587; 0.7599 0.2451 0.0069; 0.7536 0.2427 0.5084; 0.7389 0.5005 0.2599; 0.7434 0.4974 0.7584; 0.7598 0.7441 0.0064; 0.7558 0.7417 0.5085", "O": "0.1101 0.1300 0.3803; 0.1494 0.1342 0.6397; 0.1033 0.1332 0.8955; 0.0876 0.3826 0.1517; 0.1573 0.3852 0.4035; 0.0801 0.3928 0.6599; 0.1629 0.3854 0.9062; 0.1500 0.6307 0.1371; 0.1043 0.6322 0.3863; 0.1514 0.6343 0.6376; 0.1041 0.6283 0.8871; 0.0839 0.8977 0.1635; 0.1605 0.8860 0.4082; 0.0819 0.8907 0.6564; 0.1597 0.8809 0.9022; 0.3957 0.1097 0.1448; 0.3980 0.1240 0.6266; 0.3547 0.1150 0.8860; 0.3345 0.3556 0.1604; 0.4102 0.3528 0.4114; 0.3360 0.3644 0.6559; 0.4127 0.3593 0.9079; 0.3992 0.6126 0.1364; 0.3541 0.6134 0.3873; 0.4006 0.6221 0.6354; 0.3571 0.6156 0.8856; 0.3325 0.8521 0.1594; 0.4090 0.8625 0.4040; 0.3374 0.8663 0.6556; 0.4109 0.8603 0.9090; 0.6535 0.1329 0.1379; 0.5955 0.1253 0.3869; 0.6500 0.1281 0.6373; 0.6037 0.1335 0.8869; 0.5833 0.3918 0.1565; 0.6577 0.3809 0.4028; 0.5853 0.3862 0.6560; 0.6634 0.3882 0.9077; 0.6511 0.6354 0.1382; 0.6019 0.6270 0.3868; 0.6506 0.6271 0.6359; 0.6066 0.6323 0.8862; 0.5817 0.8908 0.1573; 0.6595 0.8815 0.4043; 0.5864 0.8844 0.6568; 0.6610 0.8879 0.9073; 0.9102 0.1283 0.1357; 0.8538 0.1196 0.3864; 0.8998 0.1134 0.6369; 0.8542 0.1156 0.8873; 0.8376 0.3680 0.1559; 0.9061 0.3653 0.4102; 0.8334 0.3545 0.6598; 0.9116 0.3599 0.9062; 0.9013 0.6246 0.1351; 0.8547 0.6192 0.3862; 0.8991 0.6152 0.6373; 0.8559 0.6147 0.8871; 0.8366 0.8680 0.1551; 0.9083 0.8641 0.4075; 0.8341 0.8551 0.6611; 0.9114 0.8579 0.9083"}}, "notes_on_the_results": {"doubts": ["A force of 0.56 eV/Å is left in the free path's top, so its energy isn't given.", "r²SCAN+rVV10 found no saddle near the free path's top, which was only relaxed across PET-MAD's path, and wasn't relaxed in other functionals.", "The free path's top lies at 1.81 eV a cell in PET-MAD and 0.47 in r²SCAN+rVV10, where an atom has moved 0.80 Å from the path. So the search is a poor guide here, and it wasn't tested that this saddle still joins the two states."]}, "run_times": ["tighter r²SCAN+rVV10 relaxations of the phases in our DFT code, 6 runs (94 atoms): 51 to 255 s each on 8 vCPUs (AMD EPYC, Intel Xeon).", "one route's r²SCAN+rVV10 relaxations and elastic bands in our DFT code, with starts and steps from PET-MAD, 3 runs (94 atoms): 1,385 to 6,983 s each on 8 vCPUs (AMD EPYC, Intel Xeon).", "a search for paths with PET-MAD, and its r²SCAN+rVV10 saddles in our DFT code, 2 runs (94 atoms): 2,579 to 3,514 s each on 16 vCPUs (AMD EPYC, Intel Xeon).", "r²SCAN+rVV10 single points in our DFT code, with a search for lower electronic states and Bader charges (94 atoms): 3,238 s on 8 vCPUs (AMD EPYC).", "the phases, bands and saddle relaxed again in r²SCAN, in our DFT code, with steps from PET-MAD (94 atoms): 5,748 s on 8 vCPUs (AMD EPYC).", "tighter r²SCAN relaxations of the phases in our DFT code (94 atoms): 426 s on 8 vCPUs (AMD EPYC).", "r²SCAN single points in our DFT code, with a search for lower electronic states (94 atoms): 640 s on 8 vCPUs (AMD EPYC 9755).", "the phases, bands and saddle relaxed again in PBEsol, in our DFT code, with steps from PET-MAD (94 atoms): 6,968 s on 8 vCPUs (Intel Xeon).", "tighter PBEsol relaxations of the phases in our DFT code (94 atoms): 577 s on 8 vCPUs (Intel Xeon).", "PBEsol single points in our DFT code, with a search for lower electronic states (94 atoms): 431 s on 8 vCPUs (Intel Xeon).", "the phases, bands and saddle relaxed again in LDA, in our DFT code, with steps from PET-MAD (94 atoms): 4,199 s on 8 vCPUs (AMD EPYC).", "tighter LDA relaxations of the phases in our DFT code (94 atoms): 194 s on 8 vCPUs (AMD EPYC).", "LDA single points in our DFT code, with a search for lower electronic states (94 atoms): 245 s on 8 vCPUs (Intel Xeon).", "HSE06 single points in our DFT code, with a search for lower electronic states (94 atoms): 223 s on one H100.", "r²SCAN+rVV10 single points in our DFT code, with a search for lower electronic states and Berry phases (94 atoms): 4,400 s on 8 vCPUs (Intel Xeon).", "r²SCAN single points in our DFT code, with a search for lower electronic states and Berry phases (94 atoms): 2,264 s on 8 vCPUs (AMD EPYC 9755).", "PBEsol single points in our DFT code, with a search for lower electronic states and Berry phases (94 atoms): 852 s on 8 vCPUs (Intel Xeon).", "LDA single points in our DFT code, with a search for lower electronic states and Berry phases (94 atoms): 451 s on 8 vCPUs (AMD EPYC)."]}